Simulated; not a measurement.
{"formula": "Ca2ZnN2", "space_group": "I4/mmm", "property": "Seebeck coefficient against doping and temperature", "of": {"carriers": "electrons"}, "method": {"name": "Boltzmann equation at a constant relaxation time, on r²SCAN's bands with spin–orbit coupling", "program": "The DFT code and BoltzTraP2 26.3.1", "known_error": "In our tests on 18 doped crystals with gaps under 1 eV in r²SCAN, it missed 76 measured coefficients by 24 μV/K in the median, and nine in ten by under 100."}, "notes": ["BoltzTraP2 interpolated the bands from 297 k-points that symmetry leaves distinct, and misses further points near the edges by about 1 meV.", "Each mass is that of one parabolic band with as many electrons and the same conductivity or Seebeck coefficient. Those are of the electrons alone, and count the undoped crystal's own among them.", "While one sign of carrier conducts, the coefficient depends on how the relaxation time changes with energy, and not on its length. The second set of values has scattering in proportion to the density of states, which in doped crystals missed measurements by more, nearly always falling short, and sometimes had the wrong sign.", "Doping only moves the Fermi level in the static crystal's bands, which is crude at 10²¹ per cm³. Phonon drag and polarons are left out, and whether the crystal can be so doped or so heated isn't calculated."], "caution": "Some of these results are doubtful; see the notes after them.", "structure": {"cell": {"a": 3.571, "c": 12.503}, "sites": [["Ca", "4e", 0, 0, 0.3369], ["Zn", "2a", 0, 0, 0], ["N", "4e", 0, 0, 0.1456]], "relaxed_in": "r²SCAN", "starting_structure": "a measured one from the Crystallography Open Database"}, "values": {"net_doping_per_cm3": [1e+18, 1e+19, 1e+20, 1e+21], "seebeck_coefficient_microvolt_per_K": {"300 K": [-664, -466, -268, -81], "600 K": [-723, -526, -328, -133], "900 K": [-292, -547, -365, -170]}, "seebeck_coefficient_with_scattering_by_density_of_states_microvolt_per_K": {"300 K": [-656, -458, -261, -76], "600 K": [-714, -517, -319, -123], "900 K": [-161, -525, -349, -151]}, "seebeck_coefficient_by_axis_microvolt_per_K": {"a": {"300 K": [-664, -466, -268, -81], "600 K": [-723, -526, -327, -132], "900 K": [-301, -545, -362, -165]}, "c": {"300 K": [-634, -436, -242, -92], "600 K": [-821, -648, -459, -337], "900 K": [111, -774, -652, -455]}}, "conductivity_over_relaxation_time_1e18_per_ohm_m_s": {"300 K": [0.023, 0.23, 2.3, 22], "600 K": [0.022, 0.22, 2.2, 21], "900 K": [0.048, 0.22, 2.1, 20]}, "conductivity_over_relaxation_time_by_axis_1e18_per_ohm_m_s": {"a": {"300 K": [0.034, 0.34, 3.4, 33], "600 K": [0.033, 0.33, 3.3, 32], "900 K": [0.07, 0.32, 3.1, 30]}, "c": {"300 K": [0.00024, 0.0024, 0.023, 0.18], "600 K": [0.00027, 0.0027, 0.027, 0.34], "900 K": [0.0032, 0.0077, 0.075, 1.1]}}, "undoped_seebeck_coefficient_microvolt_per_K": {"600 K": 20, "900 K": 9}, "undoped_seebeck_coefficient_with_scattering_by_density_of_states_microvolt_per_K": {"600 K": 293, "900 K": 139}, "undoped_seebeck_coefficient_by_axis_microvolt_per_K": {"a": {"600 K": -10, "900 K": -4}, "c": {"600 K": 862, "900 K": 392}}, "undoped_conductivity_over_relaxation_time_1e18_per_ohm_m_s": {"600 K": 0.001, "900 K": 0.043}, "undoped_conductivity_over_relaxation_time_by_axis_1e18_per_ohm_m_s": {"a": {"600 K": 0.0015, "900 K": 0.062}, "c": {"600 K": 0.0001, "900 K": 0.0041}}, "undoped_carriers_of_each_sign_per_cm3": {"600 K": 2.2e+16, "900 K": 9.8e+17}, "fermi_level_above_the_conduction_band_bottom_eV": {"300 K": [-0.15, -0.09, -0.02, 0.08], "600 K": [-0.33, -0.21, -0.09, 0.07], "900 K": [-0.49, -0.35, -0.17, 0.05]}, "conductivity_mass_in_electron_masses": {"300 K": [1.2, 1.2, 1.2, 1.3], "600 K": [1.3, 1.3, 1.3, 1.3], "900 K": [1.3, 1.3, 1.3, 1.4]}, "seebeck_mass_in_electron_masses": {"300 K": [3.8, 3.7, 3.6, 2.8], "600 K": [3.0, 3.0, 2.9, 2.6], "900 K": [2.7, 2.7, 2.6, 2.5]}, "highest_power_factor_over_relaxation_time_1e10_W_per_m_K2_s": {"300 K": 21, "600 K": 40, "900 K": 59}, "doping_at_that_power_factor_per_cm3": {"300 K": 3e+20, "600 K": 6e+20, "900 K": 1e+21}, "seebeck_coefficient_at_that_power_factor_microvolt_per_K": {"300 K": -167, "600 K": -171, "900 K": -170}, "gap_of_these_bands_eV": 1.0}, "ground_state": {"method": "r²SCAN", "program": "dft", "energy_above_hull_meV_per_atom": 0, "magnetic_order": "none"}, "notes_on_the_results": {"notes": ["The undoped crystal's own electrons and holes change the coefficient by 10 μV/K or more up to 10¹⁹ per cm³ at 900 K, and the second set's often at heavier doping and lower temperature too. Those values hang on the gap, and on giving electrons and holes the same relaxation time. r²SCAN usually makes a gap too narrow. HSE06 gives these bands a gap of 1.63 eV.", "The bands have a gap of 1.00 eV, against a gap of 1.01 eV without spin–orbit coupling.", "Within 0.3 eV of their bottom, the conduction bands have minima at the zone-boundary point k = (0.5, 0, 0.5) (2 valleys) and at Γ (one valley, 0.25 eV higher). Here k is in the reciprocal axes of the conventional cell. Valleys with a barrier of under 15 meV between them count as one.", "The undoped values hang on the gap, and the coefficient above all on the assumption that electrons and holes have the same relaxation time. At 600 K they hold only for a perfect crystal, since a real one's defects can outnumber so few carriers. At 300 K the gap is too wide for the sums to give them.", "The values without an axis are for grains of all orientations side by side. It can conduct under 5% as well along c as it does at best, so the coefficient there is of little use, and a few carriers of the other sign can set it.", "The highest power factor is sought among the dopings of 10¹⁷ to 10²¹ per cm³ that give the coefficient the carriers' own sign, and leave the Fermi level within 0.5 eV of the gap. At 900 K it is still rising at one of those limits.", "The remaining notes are on the crystal's structure and ground state.", "At its size, the gap in r²SCAN is typically 20 to 40% too narrow, by our tests, and can be under half the real one."]}, "run_times": {"this_property": ["r²SCAN+SOC single point with band energies (5 atoms, 147 k-points, bands at 60 k-points): 18 s on 4 vCPUs (AMD EPYC).", "r²SCAN+SOC single point with band energies, 2 runs (5 atoms, 147 k-points): 9 s (bands at 141 k-points) and 10 s (bands at 136 k-points) on 16 vCPUs (AMD EPYC).", "BoltzTraP2, band interpolation and Boltzmann transport (5 atoms, 6 bands, 297 irreducible k-points): 5 s on 4 vCPUs (Intel Xeon).", "BoltzTraP2, band interpolation and search for valleys (5 atoms, 6 bands, 297 irreducible k-points): 3 s on 4 vCPUs (Intel Xeon).", "Together these used 6.8 vCPU-minutes."]}}